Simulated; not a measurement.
{"formula": "Ba2B10O17", "space_group": "P-1", "property": "the band gap in LAK, TASK, mTASK or HLE17, semilocal stand-ins for a hybrid", "method": {"name": "a meta-GGA made for gaps, starting from the crystal as relaxed in r²SCAN", "program": "VASP 6.6.1", "settings": {"functional": "HLE17"}, "run_in": "HLE17", "in_general": "Each meta-GGA is self-consistent on the ground state's structure and magnetic order, without spin–orbit coupling. Against measured gaps, our mean signed errors for s–p semiconductors and for insulators over 4.5 eV were: TASK +0.1 and −0.5 eV, mTASK +0.4 and +0.5, LAK −0.2 and −2.4, HLE17 −0.3 and −1.7, and r²SCAN −0.6 and −2.5. All were low for oxides with empty d shells, and TASK averaged −0.7 in oxides and fluorides. VASP gives the levels, and our own scripts find the band edges. Any check in GPAW calls Libxc through a wrapper of our own for LAK and HLE17, and makes some of its PAW files afresh.", "caveats": ["HLE17's authors scaled its exchange and correlation empirically, partly to match semiconductors' measured band gaps, and this crystal may have been among those used."]}, "values": {"band_gap_in_HLE17_in_eV": 7.1, "excess_of_the_least_direct_gap_over_the_band_gap_in_HLE17_in_eV": 0.02}, "structure": {"cell": {"a": 6.732, "b": 9.926, "c": 10.116, "alpha": 76.09, "beta": 82.74, "gamma": 72.88}, "sites": [["Ba", "2i", 0.2279, 0.4775, 0.2097], ["Ba", "2i", 0.2477, 0.0219, 0.278], ["B", "2i", 0.0142, 0.7686, 0.4742], ["B", "2i", 0.1356, 0.2497, 0.9798], ["B", "2i", 0.2164, 0.7069, 0.8839], ["B", "2i", 0.2365, 0.5045, 0.5308], ["B", "2i", 0.247, 0.1071, 0.6979], ["B", "2i", 0.2698, 0.9905, 0.9532], ["B", "2i", 0.2727, 0.7991, 0.6299], ["B", "2i", 0.3008, 0.3894, 0.7828], ["B", "2i", 0.3577, 0.2436, 0.4765], ["B", "2i", 0.5038, 0.729, 0.0108], ["O", "2i", 0.0509, 0.1337, 0.6602], ["O", "2i", 0.0706, 0.6654, 0.9774], ["O", "2i", 0.1343, 0.0976, 0.0087], ["O", "2i", 0.121, 0.6242, 0.4482], ["O", "2i", 0.1603, 0.3117, 0.8327], ["O", "2i", 0.1564, 0.7767, 0.7538], ["O", "2i", 0.1668, 0.2311, 0.4301], ["O", "2i", 0.1674, 0.8293, 0.5153], ["O", "2i", 0.2491, 0.498, 0.6675], ["O", "2i", 0.2949, 0.2629, 0.0552], ["O", "2i", 0.3216, 0.0087, 0.8155], ["O", "2i", 0.3642, 0.8659, 0.0396], ["O", "2i", 0.3462, 0.3953, 0.4693], ["O", "2i", 0.3976, 0.1577, 0.6145], ["O", "2i", 0.4157, 0.6702, 0.9194], ["O", "2i", 0.4742, 0.8022, 0.6258], ["O", "2i", 0.469, 0.374, 0.8519]], "relaxed_in": "r²SCAN", "starting_structure": "a measured one from the Crystallography Open Database"}, "notes_on_the_results": {"notes": ["Band gap in HLE17, by VASP, on the structure that r²SCAN gave: 7.10 eV, indirect, from the zone-boundary point k = (0.5, 0, 0) to the zone-boundary point k = (0, 0, 0.5). The least direct gap is 7.13 eV, at the zone-boundary point k = (0.5, 0, 0). Here k is in the reciprocal axes of the conventional cell.", "Band gap in r²SCAN itself, by our DFT code in the ground state: 6.47 eV, indirect, from the zone-boundary point k = (0.5, 0, 0) to Γ."]}, "run_times": {"this_calculation": ["VASP, HLE17 ground state and band-edge search (58 atoms, 18 k-points): 43 min on 16 vCPUs (AMD EPYC)."]}}